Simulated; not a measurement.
{"fragment": "CCCHCHCC", "formula": "C6H2", "face": "Ti₅Si₃(0001)", "about": "Part of a network of reactions for the thermal atomic layer deposition of Ti5Si3 on itself. The slab was cut from the crystal at rev-vdW-DF2's lattice (a = 7.444, c = 5.105 Å), and is 7.7 Å thick, with its lowest 53% of atoms held and Si and Ti outermost. In rev-vdW-DF2 it had the lowest surface energy of 13 endings of 3 low-index faces that aren't polar, each in its smallest cell, at chemical potentials midway between those of the film's equilibria with its two neighbouring solids. It's a magnet in rev-vdW-DF2, with up to 0.3 μB on an atom, and the learned potentials that proposed its structures take no spin. In rev-vdW-DF2's tests of this slab with Cl, CO and an adatom, a finer k-mesh than the energies' moved an energy of adsorption by up to 0.005 eV (0.2%), and more held layers by 0.08 eV (3.8%), where the percentages are of those energies' mean size. The moments lie in the slab's held underside, and the calculated crystal has none. They vary by a few μB a cell with the method and the k-mesh, at little cost in energy. r²SCAN+rVV10 would make the clean slab a stronger magnet, and 10 meV an atom lower than without spin, but that state isn't used.", "method": "Plane-wave PAW DFT. rev-vdW-DF2 made the structures and vibrations, from starts that learned potentials proposed, and r²SCAN+rVV10, optB88-vdW and RPBE are single points on those structures. optB88-vdW is close kin to rev-vdW-DF2, so their agreement shows little, and RPBE has no dispersion, so it binds large fragments too weakly. A star marks what is adsorbed. Each fragment is alone in its cell on a clean face, where a film that grows is crowded and rough. Energies are electronic, with no zero-point energy unless they say so. The slab is Ti54Si36, with its lowest 48 atoms held, in a cell of 1.44 nm² by 25 Å, with a dipole correction. Its k-mesh is 2×2 shifted for structures and 3×3 shifted for energies, which are extrapolated from a Gaussian smearing of 0.2 eV. Each energy had a search for lower electronic states. rev-vdW-DF2's also tested for a magnet, and the other methods have spin only where it found one. Free molecules and solids were relaxed in rev-vdW-DF2 too, in cells and meshes of their own, and each method has one cutoff for them and the slab. Atoms count as bonded within 1.22 times the sum of their covalent radii plus 0.1 Å, and hollows of different stacking aren't told apart. Wavenumbers are with the slab held still, so by the reduced mass the stretch of a bond to one of its atoms is too low, by up to about half where that atom is much the lighter.", "search": "The learned potential PET-MAD relaxed 112 starts, which were made by docking it at random sites. It then tried 96 changes to the lowest. Another learned potential relaxed 144 more starts. DFT relaxed 5 of the proposed structures.", "known_errors": ["Against 9 binding energies of H, O and small molecules on Ru, Rh and Ir, derived from measurements, the mean absolute error was 0.33 eV (29% of the mean size) in rev-vdW-DF2, 0.49 (43%) in r²SCAN+rVV10, 0.33 (29%) in optB88-vdW and 0.29 (25%) in RPBE. In rev-vdW-DF2, all of them were too strong. RPBE's error is mostly that of NH₃ and two alkanes, which it binds too weakly or not at all. In rev-vdW-DF2, 7 differences between them of over 0.2 eV (0.61 on average) were 25% off, and 100% had the right sign. So rev-vdW-DF2 missed our pass mark (0.2 eV and 25%, with differences under 50% off and 85% right in sign). Trends between faces are barely tested. No measured case had a halogen, a precursor or a large ligand, or was on Mo or a compound.", "A random 75 early fragments were searched again, about three times as hard and from another seed. In rev-vdW-DF2 that found a state over 0.1 eV lower (3% of a mean formation energy) in 6 of them, by at most 0.8 eV. The larger ones among them had had about 50 to 65 starts on PET-MAD, where later ones have 112."], "first_starts_that_became_something_else_on_PET-MAD": {"cyclo[CCCCCHCH]*": 4, "cyclo[C(C)CCCHCH]*": 2, "CCCHCCC* + H*": 1}, "formation_energy_eV": {"reaction": "6 CH4(g) → CCCHCHCC* + 11 H2(g)", "rev-vdW-DF2": 6.47, "r²SCAN+rVV10": 7.45, "optB88-vdW": 6.58, "RPBE": 8.64, "range": "2.17 eV, 30% of their mean size (0.98 eV without RPBE)", "signs": "agree"}, "in_rev-vdW-DF2": {"bonded": "C to 1 Si and 2 Ti (×3); C to 1 Ti (×2); C to 3 Ti", "bonds_to_the_slab_Å": {"C1–Ti(s)": [1.98, 2.25], "C1–Si(s)": [2.02], "C2–Si(s)": [1.94], "C2–Ti(s)": [2.21, 2.41], "C3–Ti(s)": [2.37], "C5–Ti(s)": [2.38], "C7–Ti(s)": [2.19, 2.2, 2.43], "C8–Si(s)": [1.84], "C8–Ti(s)": [2.07, 2.12]}, "own_bonds_Å": {"C1–C2": 1.4, "C2–C3": 1.45, "C3–H4": 1.09, "C3–C5": 1.4, "C5–H6": 1.1, "C5–C7": 1.44, "C7–C8": 1.38}, "bader_charge_e": -3.76, "bader_charges_e": {"C1": -1.0, "C2": -0.85, "C3": -0.08, "H4": 0.06, "C5": -0.07, "H6": 0.05, "C7": -0.59, "C8": -1.28}, "work_function_eV": {"clean": 4.54, "with_it": 4.47}, "d_band_centre_of_the_bonded_atoms_when_clean_eV": 1.0, "moment_of_the_cell_μB": {"clean": 2.07, "with_it": 0.91}, "largest_move_of_a_slab_atom_Å": 0.27, "wavenumbers_cm-1": "201 223 271 319 328 366 410 460 471 481 551 592 736 780 872 891 987 1147 1296 1349 1393 1425 3027 3042", "poses_and_their_eV_above_it_on_the_structures_mesh": [["C to 1 Si and 2 Ti (×3); C to 1 Ti (×2); C to 3 Ti", 0.0], ["C to 3 Ti; C to 1 Si and 2 Ti (×2); C to 1 Ti; C to 1 Si and 3 Ti", 0.16], ["C to 1 Si and 3 Ti; C to 1 Si and 2 Ti (×2); C to 1 Ti; C to 3 Ti", 0.16], ["C to 3 Ti; C to 1 Si and 2 Ti (×2); C to 1 Ti (×2); C to 1 Si and 1 Ti", 0.17], ["C to 3 Ti; C to 1 Si and 2 Ti (×2); C to 1 Ti (×2); C to 2 Si and 2 Ti", 0.5]], "structure_Å": "C1 0.00 0.00 0.81; C2 1.05 0.91 1.01; C3 1.77 1.63 2.04; H4 1.20 2.27 2.73; C5 3.16 1.65 2.12; H6 3.62 2.30 2.88; C7 4.03 1.01 1.16; C8 5.32 0.53 1.10; Ti(s) -0.10 1.24 -1.07; Ti(s) -0.68 -1.61 -0.11; Si(s) 1.70 -0.47 -0.19; Ti(s) 2.57 1.99 -0.16; Ti(s) 4.19 -0.68 -0.23; Ti(s) 5.74 2.15 -0.12; Si(s) 6.68 -0.27 0.14"}, "doubts": ["Some of these results are doubtful; see the notes after them."], "notes_on_the_results": {"doubts": ["It has no spin in r²SCAN+rVV10, which would make the slab a stronger magnet. Its energy includes rev-vdW-DF2's change with spin less the clean slab's, of 0.00 eV.", "It had the program's warning on its electronic state: unconfirmed state."]}, "run_times": ["a search for a fragment's poses with the learned potential PET-MAD (98 atoms): 1,081 s on 16 vCPUs (Intel Xeon).", "relaxations with a learned potential, and not DFT (98 atoms): 25 s on one shared H100.", "rev-vdW-DF2 relaxation of a slab, 6 runs (90 to 98 atoms): 360 to 1,352 s each on 16 vCPUs (AMD EPYC, Intel Xeon).", "rev-vdW-DF2 single point on a slab, with a search for lower electronic states, 5 runs (90 to 98 atoms): 38 to 9,352 s each on 16 vCPUs (AMD EPYC, Intel Xeon).", "r²SCAN+rVV10 single point on a slab, with a search for lower electronic states, 2 runs (90 to 98 atoms): 252 to 334 s each on 16 vCPUs (Intel Xeon).", "optB88-vdW single point on a slab, with a search for lower electronic states, 2 runs (90 to 98 atoms): 889 to 1,136 s each on 16 vCPUs (AMD EPYC).", "RPBE single point on a slab, with a search for lower electronic states, 2 runs (90 to 98 atoms): 1,175 to 1,913 s each on 16 vCPUs (AMD EPYC, Intel Xeon).", "rev-vdW-DF2 force constants of an adsorbate by finite differences in the DFT code, 2 runs (98 atoms): 833 to 1,046 s each on 16 vCPUs (AMD EPYC)."]}